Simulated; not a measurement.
{"formula": "KIn2I3", "space_group": "I4/mmm", "property": "orbital make-up of the electronic states", "method": {"name": "r²SCAN+rVV10, with Löwdin's projections of the states", "program": "our DFT code", "known_error": "In our tests on 61 crystals, our DFT code and VASP agreed within 0.05 eV on a centre and 1 point on a share nine times in ten, but another choice of orbitals often changes a share by 10 to 60% of itself, and typically moves a centre by 0.1 eV, or by 0.3 for an early metal's d and 0.7 for a metal's p."}, "notes": ["Our DFT code projects the states on free atoms' orbitals, made orthogonal by Löwdin's method, and our own script averages over energy, so counts and shares are approximate.", "A shell's centre is the mean energy of the middle 80% of its filled states, over all its element's atoms, and its marks are the means around their 10% and 90% points. Its count includes its share of the bonds, so a formally empty shell has one too.", "Energies are from the valence-band top, and states are counted down to −17 eV. A shell may have gaps between its marks, so its centre is a mean and needn't be a level. Weight in a distant band can pull a mark far out, and the centre too.", "The shares of the highest filled and the lowest empty state are means over any states that are degenerate with them. Those within 0.3 eV can differ, since a flatter band nearby can outweigh that state.", "The rest of the states lies in shells that aren't named, such as most elements' outer s, or in no orbital, as between the atoms. Most metals' empty p shells aren't projected on, so their neighbours' counts and shares take in part of that weight.", "These states are calculated without spin–orbit coupling, which would split I 5p and In 5p.", "The remaining notes are on the crystal's structure and ground state.", "The gap of a halide in r²SCAN+rVV10 is typically 25 to 35% too narrow, by our tests."], "values": {"filled_shells": {"K 3p": {"electrons_per_atom": 6.0, "centre_eV": -14.1, "lower_mark_eV": -14.2, "upper_mark_eV": -14.0}, "In 5s": {"electrons_per_atom": 1.9, "centre_eV": -3.29, "lower_mark_eV": -5.1, "upper_mark_eV": -0.6}, "In 5p": {"electrons_per_atom": 1.0, "centre_eV": null, "lower_mark_eV": null, "upper_mark_eV": -1.6}, "I 5p": {"electrons_per_atom": 5.4, "centre_eV": -2.6, "lower_mark_eV": -4.1, "upper_mark_eV": -1.4}}, "shares_within_0.3_eV_of_the_valence_band_top_percent": {"I 5p": 49, "In 5s": 44, "In 5p": 5, "the rest": 2}, "shares_within_0.3_eV_of_the_conduction_band_bottom_percent": {"In 5p": 81, "I 5p": 4, "In 5s": 1, "the rest": 15}, "shares_of_the_highest_filled_state_percent": {"I 5p": 52, "In 5s": 45, "In 5p": 1, "the rest": 2}, "shares_of_the_lowest_empty_state_percent": {"In 5p": 82, "I 5p": 2, "the rest": 16}}, "structure": {"cell": {"a": 4.893, "c": 20.828}, "sites": [["K", "2a", 0, 0, 0], ["In", "4e", 0, 0, 0.3335], ["I", "2b", 0, 0, 0.5], ["I", "4e", 0, 0, 0.167]], "relaxed_in": "r²SCAN+rVV10", "starting_structure": "a calculated one from the Alexandria database"}, "ground_state": {"method": "r²SCAN+rVV10", "program": "our DFT code", "energy_above_hull_meV_per_atom": 44, "magnetic_order": "none"}, "notes_on_the_results": {"notes": ["Part of In 5p lies far down, among the s bands, which pull its lower mark down to −12.7 eV, and can pull its centre too, which comes out at −4.05 eV, so neither is given as a value.", "The highest energy at which K 3p holds most of the states is −14.01 eV, and the next band begins 1.00 eV above that."]}, "run_times": {"this_property": ["Our DFT code, r²SCAN+rVV10 single point with density of states (6 atoms, 6×6×6 k-mesh, 12×12×12 k-mesh for the density of states): 8 s on 16 vCPUs (AMD EPYC)."]}}